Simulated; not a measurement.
{"formula": "MnRh3Pt", "space_group": "P2_1/m", "property": "altermagnetism and spin splitting", "method": {"name": "r²SCAN", "program": "dft", "known_error": "Its classing of a given order agreed with a second analysis for all 137 antiferromagnets in our tests, so it is as sure as the calculated order and structure."}, "notes": ["In the calculated order, spins are opposed in all of the Mn–Mn pairs at 2.77 Å and in none at 3.85 Å. The real crystal's pattern can be another.", "The values leave out spin–orbit coupling.", "The remaining notes are on the crystal's structure and ground state.", "r²SCAN can give a metal moments that are too large, or that the real one lacks, and can choose the wrong order."], "structure": {"cell": {"a": 6.015, "b": 3.85, "c": 6.067, "beta": 90.3}, "sites": [["Mn", "2e", 0.0534, 0.25, 0.3445], ["Rh", "2e", 0.2433, 0.25, 0.7537], ["Rh", "2e", 0.4512, 0.25, 0.1459], ["Rh", "2e", 0.8494, 0.25, 0.9567], ["Pt", "2e", 0.6603, 0.25, 0.5479]], "relaxed_in": "r²SCAN", "starting_structure": "a calculated one from the Alexandria database"}, "values": {"is_altermagnet": false, "largest_spin_moment_within_a_sphere_μB": 3.77}, "ground_state": {"method": "r²SCAN", "program": "dft", "energy_above_hull_meV_per_atom": 77, "magnetic_order": "antiferromagnetic"}, "notes_on_the_results": {"notes": ["It isn't an altermagnet, since a translation takes one spin's atoms to the other's, which makes the two spins' bands the same at every k-point. None of the orders that were searched is one."]}}